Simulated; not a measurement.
{"series": "Wet etching by H₂O₂, as an oxidant, with 3 further water molecules: Ge(GeH₃)–GeH₃, with H or F on the centre", "what_changes": "the number of F groups on the centre", "about": "These values are gathered from the members' own records, and the series may have further members that aren't given here. A pair of members is compared in the methods that have both. The methods disagree on it if two put it in opposite orders, each by more than any stated margin, and it's otherwise too close to tell if one is within that margin. Signs are counted likewise. A percentage is null where the mean size is within the margin. Agreement between methods doesn't show that they're right.", "quantities": [{"quantity": "the free-energy barrier at 25 °C, in kJ/mol, as the largest rise from the separate reactants, their complex or an intermediate", "methods_and_checks": ["Each cluster is a free molecule, whose name gives the bond that breaks after a dash, or as atoms 1 and 2 of its SMILES, and one step's rate isn't a film's etch rate. The functionals' values are def2-TZVPD single points by PySCF 2.15.1, in SMD water unless another continuum is named, on B3LYP-D4's structures, which a learned potential proposed, and with B3LYP-D4's vibrations. Any CCSD(T) is Psi4 1.11's DLPNO, with MP2's correction to the basis limit and ωB97M-V's solvation. The separate reactants are the cluster alone, and the etchant with its waters, each at 1 mol/L but for water, which is pure. Every method's barrier is along the path whose top is the lowest found by ωB97M-V, though it may start from a minimum beside that path, and every method's highest free energy is on that same path, which needn't be the lowest by the other methods. These calculations missed their check against measurements. ωB97M-V's barriers are 13 kJ/mol (17%) off on average for molecules in water, and order 49 of 53 clearly different pairs rightly, but its differences are about as far off as the measured ones are large. Against films' etch rates it's 27 kJ/mol (30%) off for Si, Ge and their compounds, and 44 (54%) too low for metals' oxides. It orders only 24 of 35 clear pairs of films rightly, and wrongly makes nitride faster than silica in dilute HF, and Ge slower than Si in H₂O₂.", "In our oxidations by peroxides, ωB97M-V is on average 14 kJ/mol (about 12% of the barrier) above CCSD(T) at 100 highest saddles whose O–O is over 1.7 Å, by up to 49, but on average level with it at 292 shorter ones. So a barrier with a long O–O is probably too high, and its choice between two mechanisms with unlike O–O lengths is unreliable.", "The products' complex is the lowest oxidised form that was found, which may lie further steps beyond the last saddle."], "members": [{"member": "GeH₂(GeH₃)–GeH₃", "note": "Oxidation in one step. Its record lists a doubt.", "ωB97M-V": 177.0, "LC-ωPBE-D3(BJ)": 201.9, "ωB97M-V in C-PCM": 180.3}, {"member": "GeH(GeH₃)F–GeH₃", "note": "Oxidation in several steps.", "ωB97M-V": 132.8, "PBE0-D3(BJ)": 120.4, "r²SCAN-D4": 86.0, "LC-ωPBE-D3(BJ)": 154.2, "ωB97M-V in C-PCM": 135.6}, {"member": "Ge(GeH₃)F₂–GeH₃", "note": "Oxidation in several steps.", "ωB97M-V": 118.7, "PBE0-D3(BJ)": 106.3, "r²SCAN-D4": 69.1, "LC-ωPBE-D3(BJ)": 140.5, "ωB97M-V in C-PCM": 121.9}]}, {"quantity": "the path's highest free energy above the separate reactants at 25 °C, in kJ/mol", "methods_and_checks": ["Each cluster is a free molecule, whose name gives the bond that breaks after a dash, or as atoms 1 and 2 of its SMILES, and one step's rate isn't a film's etch rate. The functionals' values are def2-TZVPD single points by PySCF 2.15.1, in SMD water unless another continuum is named, on B3LYP-D4's structures, which a learned potential proposed, and with B3LYP-D4's vibrations. Any CCSD(T) is Psi4 1.11's DLPNO, with MP2's correction to the basis limit and ωB97M-V's solvation. The separate reactants are the cluster alone, and the etchant with its waters, each at 1 mol/L but for water, which is pure. Every method's barrier is along the path whose top is the lowest found by ωB97M-V, though it may start from a minimum beside that path, and every method's highest free energy is on that same path, which needn't be the lowest by the other methods. These calculations missed their check against measurements. ωB97M-V's barriers are 13 kJ/mol (17%) off on average for molecules in water, and order 49 of 53 clearly different pairs rightly, but its differences are about as far off as the measured ones are large. Against films' etch rates it's 27 kJ/mol (30%) off for Si, Ge and their compounds, and 44 (54%) too low for metals' oxides. It orders only 24 of 35 clear pairs of films rightly, and wrongly makes nitride faster than silica in dilute HF, and Ge slower than Si in H₂O₂.", "In our oxidations by peroxides, ωB97M-V is on average 14 kJ/mol (about 12% of the barrier) above CCSD(T) at 100 highest saddles whose O–O is over 1.7 Å, by up to 49, but on average level with it at 292 shorter ones. So a barrier with a long O–O is probably too high, and its choice between two mechanisms with unlike O–O lengths is unreliable.", "The products' complex is the lowest oxidised form that was found, which may lie further steps beyond the last saddle."], "members": [{"member": "GeH₂(GeH₃)–GeH₃", "ωB97M-V": 177.0, "LC-ωPBE-D3(BJ)": 201.9, "ωB97M-V in C-PCM": 180.3}, {"member": "GeH(GeH₃)F–GeH₃", "ωB97M-V": 132.8, "PBE0-D3(BJ)": 120.4, "r²SCAN-D4": 86.0, "LC-ωPBE-D3(BJ)": 154.2, "ωB97M-V in C-PCM": 135.6}, {"member": "Ge(GeH₃)F₂–GeH₃", "ωB97M-V": 118.7, "PBE0-D3(BJ)": 106.3, "r²SCAN-D4": 69.1, "LC-ωPBE-D3(BJ)": 140.5, "ωB97M-V in C-PCM": 121.9}]}, {"quantity": "the free energy of the whole reaction with the neutral reagent, between separate molecules with no explicit water at 25 °C, in kJ/mol", "methods_and_checks": ["Each cluster is a free molecule, whose name gives the bond that breaks after a dash, or as atoms 1 and 2 of its SMILES, and one step's rate isn't a film's etch rate. The functionals' values are def2-TZVPD single points by PySCF 2.15.1, in SMD water unless another continuum is named, on B3LYP-D4's structures, which a learned potential proposed, and with B3LYP-D4's vibrations. Any CCSD(T) is Psi4 1.11's DLPNO, with MP2's correction to the basis limit and ωB97M-V's solvation. The separate reactants are the cluster alone, and the etchant with its waters, each at 1 mol/L but for water, which is pure.", "Against eight measured equilibria, ωB97M-V's net reactions are 28 kJ/mol (109%) too favourable for the four in which HF replaces a borate's OH, and 6 (47%) off on average for the rest."], "members": [{"member": "GeH₂(GeH₃)–GeH₃", "ωB97M-V": -341.5, "PBE0-D3(BJ)": -325.2, "r²SCAN-D4": -334.5, "LC-ωPBE-D3(BJ)": -339.6, "CCSD(T)": -347.4, "ωB97M-V in C-PCM": -335.0}, {"member": "GeH(GeH₃)F–GeH₃", "ωB97M-V": -367.5, "PBE0-D3(BJ)": -351.0, "r²SCAN-D4": -361.3, "LC-ωPBE-D3(BJ)": -366.1, "CCSD(T)": -373.9, "ωB97M-V in C-PCM": -362.2}, {"member": "Ge(GeH₃)F₂–GeH₃", "ωB97M-V": -375.6, "PBE0-D3(BJ)": -359.0, "r²SCAN-D4": -369.3, "LC-ωPBE-D3(BJ)": -375.0, "CCSD(T)": -383.1, "ωB97M-V in C-PCM": -371.4}], "agreement": {"margin": 4.0, "all methods": {"on_each_member's_sign": {"agree": 3, "disagree": 0}, "on_each_pair's_order": {"agree": 3, "disagree": 0}}, "PBE0-D3(BJ) against ωB97M-V": {"on_each_member's_sign": {"agree": 3, "disagree": 0}, "on_each_pair's_order": {"agree": 3, "disagree": 0}, "mean_difference": 16.5, "mean_absolute_difference_as_percent_of_the_mean_size": 4.6, "mean_absolute_difference_in_changes_between_members_as_percent_of_their_mean_size": 0.9}, "r²SCAN-D4 against ωB97M-V": {"on_each_member's_sign": {"agree": 3, "disagree": 0}, "on_each_pair's_order": {"agree": 3, "disagree": 0}, "mean_difference": 6.5, "mean_absolute_difference_as_percent_of_the_mean_size": 1.8, "mean_absolute_difference_in_changes_between_members_as_percent_of_their_mean_size": 2.3}, "LC-ωPBE-D3(BJ) against ωB97M-V": {"on_each_member's_sign": {"agree": 3, "disagree": 0}, "on_each_pair's_order": {"agree": 3, "disagree": 0}, "mean_difference": 1.3, "mean_absolute_difference_as_percent_of_the_mean_size": 0.4, "mean_absolute_difference_in_changes_between_members_as_percent_of_their_mean_size": 3.8}, "CCSD(T) against ωB97M-V": {"on_each_member's_sign": {"agree": 3, "disagree": 0}, "on_each_pair's_order": {"agree": 3, "disagree": 0}, "mean_difference": -6.6, "mean_absolute_difference_as_percent_of_the_mean_size": 1.8, "mean_absolute_difference_in_changes_between_members_as_percent_of_their_mean_size": 4.7}, "ωB97M-V in C-PCM against ωB97M-V": {"on_each_member's_sign": {"agree": 3, "disagree": 0}, "on_each_pair's_order": {"agree": 3, "disagree": 0}, "mean_difference": 5.33, "mean_absolute_difference_as_percent_of_the_mean_size": 1.5, "mean_absolute_difference_in_changes_between_members_as_percent_of_their_mean_size": 6.7}}}]}